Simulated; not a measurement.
{"series": "The ions of PH₃₋ₙ(vinyl)ₙ, in the gas", "what_changes": "the number of H ligands that vinyl replaces, n", "about": "These values are gathered from the members' own records, and the series may have further members that aren't given here. A pair of members is compared in the methods that have both. The methods disagree on it if two put it in opposite orders, each by more than any stated margin, and it's otherwise too close to tell if one is within that margin. Signs are counted likewise. A percentage is null where the mean size is within the margin. Agreement between methods doesn't show that they're right.", "quantities": [{"quantity": "the vertical ionisation energy, in eV", "methods_and_checks": ["Single points in PySCF, in a triple-zeta basis with diffuse functions (quadruple zeta for CCSD(T)), on ωB97X-D3(BJ) structures, with a shared spin–orbit shift and, unless the value is vertical, zero-point energy. A member may never have been made. The check that follows covers only the members that are marked as within it. On 58 measured vertical ionisation energies of main-group molecules (all closed-shell, and mostly halides, hydrides and organics), ωB97M-V is off by a mean of 0.14 eV (1.3%), which passes the limit of 3% that was set beforehand, as do its trends."], "members": [{"member": "PH3", "note": "It's within the check.", "ωB97M-V": 10.55, "PBE0-D3(BJ)": 10.45, "r²SCAN-D4": 10.41, "B2GP-PLYP-D3(BJ)": 10.44, "CCSD(T)": 10.56}, {"member": "PH2(vinyl)", "ωB97M-V": 9.77, "PBE0-D3(BJ)": 9.63, "r²SCAN-D4": 9.57, "B2GP-PLYP-D3(BJ)": 9.69, "CCSD(T)": 9.82}, {"member": "P(vinyl)3", "ωB97M-V": 8.26, "PBE0-D3(BJ)": 8.06, "r²SCAN-D4": 7.98, "B2GP-PLYP-D3(BJ)": 8.2, "CCSD(T)": 8.36}], "agreement": {"margin": 0.05, "all methods": {"on_each_member's_sign": {"agree": 3, "disagree": 0}, "on_each_pair's_order": {"agree": 3, "disagree": 0}}, "PBE0-D3(BJ) against ωB97M-V": {"on_each_member's_sign": {"agree": 3, "disagree": 0}, "on_each_pair's_order": {"agree": 3, "disagree": 0}, "mean_difference": -0.147, "mean_absolute_difference_as_percent_of_the_mean_size": 1.5, "mean_absolute_difference_in_changes_between_members_as_percent_of_their_mean_size": 4.4}, "r²SCAN-D4 against ωB97M-V": {"on_each_member's_sign": {"agree": 3, "disagree": 0}, "on_each_pair's_order": {"agree": 3, "disagree": 0}, "mean_difference": -0.207, "mean_absolute_difference_as_percent_of_the_mean_size": 2.2, "mean_absolute_difference_in_changes_between_members_as_percent_of_their_mean_size": 6.1}, "B2GP-PLYP-D3(BJ) against ωB97M-V": {"on_each_member's_sign": {"agree": 3, "disagree": 0}, "on_each_pair's_order": {"agree": 3, "disagree": 0}, "mean_difference": -0.0833, "mean_absolute_difference_as_percent_of_the_mean_size": 0.9, "mean_absolute_difference_in_changes_between_members_as_percent_of_their_mean_size": 2.2}, "CCSD(T) against ωB97M-V": {"on_each_member's_sign": {"agree": 3, "disagree": 0}, "on_each_pair's_order": {"agree": 3, "disagree": 0}, "mean_difference": 0.0533, "mean_absolute_difference_as_percent_of_the_mean_size": 0.6, "mean_absolute_difference_in_changes_between_members_as_percent_of_their_mean_size": 3.9}}}, {"quantity": "the adiabatic ionisation energy, in eV", "methods_and_checks": ["Single points in PySCF, in a triple-zeta basis with diffuse functions (quadruple zeta for CCSD(T)), on ωB97X-D3(BJ) structures, with a shared spin–orbit shift and, unless the value is vertical, zero-point energy. A member may never have been made. Each ion has the lowest form that any start reached. Other isomers weren't searched for, and may lie lower. The check that follows covers only the members that are marked as within it. On 34 measured adiabatic ionisation energies of main-group molecules (mostly small hydrides, halides and alkyls, and none of Ga, In, Sn or Zn), ωB97M-V is off by a mean of 0.16 eV (1.6%), which passes the limit of 3% that was set beforehand, as do its trends."], "members": [{"member": "PH3", "ωB97M-V": 9.85, "PBE0-D3(BJ)": 9.72, "r²SCAN-D4": 9.68, "B2GP-PLYP-D3(BJ)": 9.68, "CCSD(T)": 9.81}, {"member": "PH2(vinyl)", "ωB97M-V": 8.7, "PBE0-D3(BJ)": 8.53, "r²SCAN-D4": 8.44, "B2GP-PLYP-D3(BJ)": 8.61, "CCSD(T)": 8.76}, {"member": "P(vinyl)3", "ωB97M-V": 7.58, "PBE0-D3(BJ)": 7.36, "r²SCAN-D4": 7.28, "B2GP-PLYP-D3(BJ)": 7.53, "CCSD(T)": 7.67}], "agreement": {"margin": 0.05, "all methods": {"on_each_member's_sign": {"agree": 3, "disagree": 0}, "on_each_pair's_order": {"agree": 3, "disagree": 0}}, "PBE0-D3(BJ) against ωB97M-V": {"on_each_member's_sign": {"agree": 3, "disagree": 0}, "on_each_pair's_order": {"agree": 3, "disagree": 0}, "mean_difference": -0.173, "mean_absolute_difference_as_percent_of_the_mean_size": 2.0, "mean_absolute_difference_in_changes_between_members_as_percent_of_their_mean_size": 4.0}, "r²SCAN-D4 against ωB97M-V": {"on_each_member's_sign": {"agree": 3, "disagree": 0}, "on_each_pair's_order": {"agree": 3, "disagree": 0}, "mean_difference": -0.243, "mean_absolute_difference_as_percent_of_the_mean_size": 2.8, "mean_absolute_difference_in_changes_between_members_as_percent_of_their_mean_size": 5.7}, "B2GP-PLYP-D3(BJ) against ωB97M-V": {"on_each_member's_sign": {"agree": 3, "disagree": 0}, "on_each_pair's_order": {"agree": 3, "disagree": 0}, "mean_difference": -0.103, "mean_absolute_difference_as_percent_of_the_mean_size": 1.2, "mean_absolute_difference_in_changes_between_members_as_percent_of_their_mean_size": 5.3}, "CCSD(T) against ωB97M-V": {"on_each_member's_sign": {"agree": 3, "disagree": 0}, "on_each_pair's_order": {"agree": 3, "disagree": 0}, "mean_difference": 0.0367, "mean_absolute_difference_as_percent_of_the_mean_size": 0.7, "mean_absolute_difference_in_changes_between_members_as_percent_of_their_mean_size": 5.7}}}, {"quantity": "the peak of the total cross section for ionisation by electrons, in Å²", "methods_and_checks": ["The binary-encounter-Bethe (BEB) model, on PySCF's Hartree–Fock orbitals with its threshold moved to DFT's ionisation energy, or on G₀W₀'s levels from ωB97X-D3(BJ). Both have core potentials beyond Ne. On 13 measured peak cross sections of main-group molecules (etchants, CO2 and halides of Si, Ga, Ge and Sn), BEB on Hartree–Fock's levels is off by a mean of 1.54 Å² (20.6%), and it misses the limits that were set beforehand (20% in values, 50% in their differences, and 85% of those with the right sign). On those 13, BEB on G₀W₀'s levels is off by 22.7%, and misses the limits too. On 7 more (alcohols, oxides of nitrogen and C2H2), which are too few to judge, the two are off by 12.5% and 20.6%, or 16.1% and 19.5% with a rough value for SiMe4."], "members": [{"member": "PH3", "BEB on Hartree–Fock's levels": 4.86, "BEB on G₀W₀'s levels": 5.08}, {"member": "PH2(vinyl)", "BEB on Hartree–Fock's levels": 9.15, "BEB on G₀W₀'s levels": 9.78}, {"member": "P(vinyl)3", "BEB on Hartree–Fock's levels": 17.9, "BEB on G₀W₀'s levels": 19.7}], "agreement": {"BEB on G₀W₀'s levels against BEB on Hartree–Fock's levels": {"on_each_member's_sign": {"agree": 3, "disagree": 0}, "on_each_pair's_order": {"agree": 3, "disagree": 0}, "mean_difference": 0.883, "mean_absolute_difference_as_percent_of_the_mean_size": 8.3, "mean_absolute_difference_in_changes_between_members_as_percent_of_their_mean_size": 12.1}}}, {"quantity": "the mean static electronic polarisability, in Å³", "methods_and_checks": ["ωB97M-V without its VV10 term, in PySCF, with all electrons in x2c-TZVPPall and diffuse functions. The polarisability is the electronic part alone, from the dipole in small static fields. The check that follows covers only the members that are marked as within it. On 16 measured polarisabilities (of hydrides, halides, three metallocenes and OsO4), ωB97M-V is off by a mean of 0.31 Å³ (3.6%), which passes the limit of 6% that was set beforehand, as do its trends."], "members": [{"member": "PH3", "note": "It's within the check.", "ωB97M-V": 4.53}, {"member": "PH2(vinyl)", "ωB97M-V": 8.07}, {"member": "P(vinyl)3", "ωB97M-V": 15.6}]}]}